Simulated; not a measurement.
{"material": "amorphous Hf₅₂Zr₂₄Ta₁₅Al₉ oxide", "family": "amorphous high-κ oxides", "design": {"base": "Hf", "second": "Al", "second_percent": 9, "third": "Zr", "third_percent": 24, "fourth": "Ta", "fourth_percent": 15, "nitrogen": 0}, "nominal_atomic_percent": {"Al": 2.97, "Hf": 17.16, "O": 67.0, "Ta": 4.95, "Zr": 7.92}, "method": "One cell of this glass, which learned potentials quenched from the melt and DFT then relaxed. One cell's values scatter about the glass's. Springs kept the hot anions from pairing. So fast a quench leaves more disorder than a real glass has, and the composition may really crystallise or unmix. VASP then calculated the cells in r²SCAN+rVV10 at one k-point, without spin. A cell counts as relaxed if no force is over 0.15 eV/Å. A learned potential proposes how the ions follow a strain or a field, and directions in which it slides are pinned. That can leave one cell's modulus a fifth too high. The moduli are Voigt's averages, an upper bound. Neighbours are counted within 1.32 times the cation's usual distance to its three nearest anions, and their means are over the cations. The mean bond length averages each kind of bond's median. The formation energy is from the elements' crystals and molecules, whose runs had their own cutoff and k-meshes, with no correction. The electrons' responses are plain r²SCAN's. The spectrum is of independent electrons on a finer mesh, with the empty bands raised by HSE06's shift. Tauc's line is fitted where α is 30,000 to 200,000 per cm, and no gap is given where it ends well below the cells' lowest transitions. The index is at 633 nm, from ε∞ in a finite field, with that spectrum's dispersion.", "check_against_measurements": {"summary": "Against measurements on dense films and bulk glasses of oxides and oxynitrides, this method's mean error, and its root-mean-square error in a change, were: density 1% low and 5% (45 cases); Young's modulus 18% low and 21% (29 cases); index 1% high and 3% (34 cases); dielectric constant κ 3% low and 37% (76 cases); Tauc gap 13% low and 23% (31 cases, and 1 with no value). Over amorphous materials of all sorts, they were 1% high and 2% for 50 bond lengths, and 1% high and 13% for 53 coordination numbers. No formation energy or thermal conductivity was compared.", "properties": {"density": {"bar": "met", "least_change_taken_as_resolved": "12%"}, "Young's modulus": {"bar": "missed, with an error in a change of 21% (23% among films), against a bar of 11% and 64% for predicting no change", "least_change_taken_as_resolved": "26%"}, "refractive index": {"bar": "missed, with an error in a change of 4.1% among films, against a bar of 3.5% and 19% for predicting no change", "least_change_taken_as_resolved": "7%"}, "dielectric constant κ": {"bar": "missed, with an error in a change of 37% (45% among films), against a bar of 15% and 90% for predicting no change", "least_change_taken_as_resolved": "57%"}, "Tauc gap": {"bar": "missed, with an error in a change of 23%, against a bar of 9% and 39% for predicting no change", "least_change_taken_as_resolved": "26%"}, "mean bond length": {"bar": "missed, with an error in a change of 2.7% among films, against a bar of 2% and 22% for predicting no change", "least_change_taken_as_resolved": "4%"}, "mean coordination number": {"bar": "missed, with an error in a change of 13% (15% among films), against a bar of 10% and 69% for predicting no change", "least_change_taken_as_resolved": "17%"}}}, "atoms_in_the_cell": {"Al": 3, "Hf": 18, "O": 69, "Ta": 5, "Zr": 8}, "density_g_per_cm3": 8.061, "youngs_modulus_gpa": 148.823, "mean_coordination": 6.353, "mean_bond_length_angstrom": 2.09, "formation_energy_ev_per_atom": -3.556, "static_dielectric_constant": 20.609, "refractive_index": 2.127, "tauc_gap_ev": 4.967, "bulk_modulus_gpa": 116.747, "shear_modulus_gpa": 57.793, "electronic_dielectric_constant": 4.377, "hse06_gap_between_levels_at_gamma_ev": 4.753, "failures": [], "structure_from_the_learned_potential": {"cubic_cell_side_angstrom": 10.844, "positions_angstrom": {"Al": [[8.637, 8.516, 3.951], [5.149, 7.559, 2.442], [10.087, 3.197, 6.759]], "Hf": [[0.663, 5.072, 1.703], [4.731, 4.756, 6.142], [7.557, 0.415, 9.971], [1.89, 6.39, 6.767], [4.449, 10.271, 0.331], [2.239, 2.413, 0.699], [9.36, 3.395, 9.779], [7.577, 2.828, 4.401], [4.284, 0.956, 5.341], [2.485, 10.048, 7.633], [3.478, 7.701, 9.698], [6.969, 2.751, 7.626], [10.092, 5.571, 4.442], [6.951, 2.911, 1.046], [10.594, 7.553, 9.471], [7.593, 10.76, 6.354], [10.672, 0.012, 9.607], [4.425, 4.602, 2.369]], "O": [[3.104, 3.043, 2.681], [6.764, 4.03, 5.916], [5.476, 4.096, 8.134], [0.628, 1.241, 0.151], [8.637, 2.182, 6.336], [7.169, 2.557, 9.786], [4.65, 4.879, 4.265], [6.391, 6.339, 2.017], [9.047, 7.152, 10.669], [7.572, 9.854, 4.438], [6.17, 6.401, 6.295], [8.241, 9.437, 9.152], [3.732, 6.664, 5.972], [9.35, 7.361, 7.678], [1.568, 6.976, 10.442], [9.426, 10.365, 6.602], [6.834, 0.753, 8.023], [4.128, 9.76, 6.031], [0.669, 7.055, 2.14], [6.379, 3.504, 2.87], [1.313, 9.666, 5.919], [2.608, 4.591, 7.37], [0.058, 1.146, 3.799], [4.865, 8.085, 8.072], [0.099, 3.326, 8.363], [3.518, 0.951, 7.305], [3.831, 6.456, 2.115], [0.787, 2.748, 5.946], [5.507, 7.369, 10.344], [9.753, 4.885, 6.271], [1.211, 0.708, 8.25], [0.259, 9.194, 8.316], [0.299, 9.141, 10.77], [8.725, 7.086, 5.02], [7.617, 4.868, 0.188], [7.137, 6.489, 8.745], [5.512, 9.187, 1.731], [10.238, 9.169, 4.324], [3.611, 2.884, 5.739], [2.417, 7.929, 7.897], [3.162, 8.701, 0.735], [8.071, 1.337, 2.932], [6.797, 8.915, 6.892], [2.45, 0.801, 4.398], [0.395, 10.205, 2.137], [5.145, 0.505, 3.558], [3.482, 0.967, 0.906], [2.492, 2.935, 9.556], [9.213, 3.765, 4.095], [0.619, 2.886, 2.038], [6.296, 1.48, 5.662], [9.065, 0.024, 0.475], [2.231, 9.073, 3.204], [10.742, 4.673, 10.678], [9.465, 5.588, 2.365], [0.611, 6.064, 8.32], [2.345, 4.542, 0.76], [5.394, 8.059, 4.142], [5.93, 9.942, 9.85], [3.715, 5.689, 9.502], [0.997, 4.77, 3.749], [8.345, 4.186, 8.194], [0.538, 6.922, 5.477], [5.201, 3.928, 0.505], [8.269, 8.189, 2.301], [3.324, 9.845, 9.455], [6.347, 0.863, 0.856], [8.993, 2.738, 0.858], [9.297, 1.396, 9.124]], "Ta": [[1.383, 8.61, 1.46], [1.051, 10.267, 4.057], [6.634, 8.366, 8.89], [8.172, 6.481, 1.344], [5.108, 8.053, 5.967]], "Zr": [[1.519, 2.695, 3.982], [2.17, 2.481, 7.507], [10.346, 8.649, 6.406], [1.769, 4.88, 9.544], [6.649, 10.598, 2.734], [10.024, 1.206, 1.844], [5.719, 5.245, 9.843], [8.063, 5.944, 6.956]]}}, "structure_relaxed_by_dft": {"cubic_cell_side_angstrom": 10.751, "positions_angstrom": {"Al": [[8.524, 8.525, 3.944], [4.818, 7.614, 2.629], [9.963, 3.219, 6.728]], "Hf": [[10.745, 4.651, 1.591], [4.674, 4.772, 6.111], [7.509, 0.434, 9.88], [1.96, 6.436, 6.655], [4.506, 10.238, 0.276], [2.218, 2.369, 0.644], [9.297, 3.387, 9.638], [7.531, 2.802, 4.335], [4.27, 0.935, 5.292], [2.496, 9.957, 7.589], [3.636, 7.638, 9.625], [6.855, 2.69, 7.506], [10.012, 5.659, 4.283], [6.984, 2.883, 1.165], [10.394, 7.34, 9.509], [7.68, 10.726, 6.365], [10.491, 10.608, 9.456], [4.375, 4.65, 2.359]], "O": [[3.071, 3.094, 2.548], [6.718, 4.009, 5.839], [5.325, 3.887, 8.018], [0.607, 1.161, 0.11], [8.595, 2.1, 6.182], [7.198, 2.663, 9.769], [4.407, 4.865, 4.257], [6.078, 6.319, 2.341], [8.426, 7.424, 10.415], [7.623, 9.972, 4.458], [6.171, 6.322, 6.102], [8.524, 9.6, 8.991], [3.82, 6.699, 5.979], [9.05, 7.343, 7.788], [1.651, 6.987, 10.289], [9.532, 10.304, 6.553], [6.727, 0.738, 8.009], [4.155, 9.705, 6.13], [0.526, 6.721, 1.933], [6.27, 3.539, 2.903], [1.379, 9.441, 5.867], [2.649, 4.628, 7.225], [0.092, 1.022, 3.826], [5.186, 7.812, 8.195], [0.182, 3.397, 8.329], [3.482, 0.995, 7.251], [3.59, 6.477, 2.061], [0.74, 2.717, 5.914], [5.856, 7.057, 10.498], [9.708, 4.862, 6.075], [1.171, 0.656, 8.194], [0.362, 8.929, 8.27], [0.135, 8.913, 10.733], [8.651, 7.145, 5.066], [7.421, 4.889, 0.37], [7.062, 6.084, 8.569], [5.295, 9.134, 1.789], [10.173, 9.032, 4.261], [3.441, 2.815, 5.546], [2.64, 7.876, 7.873], [3.139, 8.704, 0.607], [7.971, 1.47, 2.722], [6.94, 8.841, 6.9], [2.518, 0.67, 4.247], [0.517, 10.011, 2.079], [5.262, 0.538, 3.569], [3.453, 0.932, 0.91], [2.535, 2.966, 9.449], [9.045, 3.868, 3.844], [0.653, 2.681, 2.068], [6.236, 1.511, 5.721], [8.928, 0.099, 0.532], [2.222, 8.704, 3.161], [10.301, 5.175, 10.314], [9.03, 5.875, 2.31], [0.64, 6.146, 8.132], [1.768, 4.444, 0.66], [5.353, 8.17, 4.235], [6.219, 9.565, 9.934], [3.734, 5.608, 9.528], [0.833, 4.635, 3.598], [8.414, 3.984, 7.919], [0.562, 6.878, 5.366], [5.129, 3.771, 0.572], [7.866, 8.393, 2.339], [3.614, 9.793, 9.258], [6.245, 0.866, 0.793], [9.187, 3.054, 0.929], [9.254, 1.429, 9.034]], "Ta": [[1.41, 8.256, 1.386], [1.128, 10.043, 3.99], [7.078, 8.089, 8.969], [7.607, 6.636, 1.294], [5.222, 8.069, 6.101]], "Zr": [[1.592, 2.656, 3.994], [2.137, 2.477, 7.454], [10.248, 8.511, 6.388], [1.72, 4.928, 9.44], [6.667, 10.427, 2.647], [10.072, 1.084, 1.856], [5.681, 5.015, 9.768], [7.979, 5.812, 6.787]]}}, "run_times": ["melt and quench on the learned potential PET-MAD-S 1.6 (with VASP's single points, to correct its pressure), 6 runs (100 to 103 atoms): 6,001 to 9,213 s each on 4 vCPUs (AMD EPYC).", "r²SCAN+rVV10 relaxation in VASP, 6 runs (100 to 103 atoms): 402 to 983 s each on 16 vCPUs (AMD EPYC, Intel Xeon).", "r²SCAN response to a field in VASP, 4 runs (100 to 103 atoms): 1,976 to 2,183 s each on 16 vCPUs (AMD EPYC).", "r²SCAN+rVV10 force constants in VASP, 4 runs (100 to 103 atoms): 605 to 872 s each on 16 vCPUs (AMD EPYC, Intel Xeon).", "r²SCAN+rVV10 elastic constants in VASP, 5 runs (100 to 103 atoms): 826 to 1,768 s each on 16 vCPUs (AMD EPYC, Intel Xeon).", "HSE06 levels in VASP, 4 runs (100 to 103 atoms): 333 to 378 s each on 16 vCPUs (AMD EPYC).", "r²SCAN optical spectrum in VASP, 4 runs (100 to 103 atoms): 604 to 858 s each on 16 vCPUs (AMD EPYC, Intel Xeon).", "r²SCAN+rVV10 elastic constants in VASP, with no result: 1,316 s on 16 vCPUs (AMD EPYC)."]}